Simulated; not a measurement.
{"formula": "AuSn2SeS3", "space_group": "R-3m", "property": "spin–orbit splittings at the band edges", "method": {"name": "r²SCAN with spin–orbit coupling", "program": "dft", "known_error": "In our tests on 11 semiconductors with no atom heavier than tellurium, r²SCAN's split-off energies were typically 5% under the measured ones (in Carrier and Wei, arXiv:cond-mat/0403409), while its gaps are usually too narrow, and its spin splittings have had only one test against measurement (Sakano et al., arXiv:1205.3005)."}, "notes": ["The bands, and so the gap, were made self-consistent with spin–orbit coupling, with no atom moved.", "The crystal has an inversion, which with time reversal keeps every level twofold, so no band's spins are split.", "Coordinates of k are in the reciprocal axes of the conventional cell."], "caution": "The crystal's structure or ground state is in some doubt; see the notes after the results.", "values": {"r²SCAN_gap_without_the_coupling_eV": 0.11, "r²SCAN_gap_with_the_coupling_eV": 0.1, "valence_top_at": "near k = (0.26, 0.46, 0.47)", "conduction_bottom_at": "Γ", "valence_spin_splitting_meV": 0, "valence_spin_splitting_coefficient_α_eV_Å": 0, "conduction_spin_splitting_meV": 0, "conduction_spin_splitting_coefficient_α_eV_Å": 0}, "structure": {"cell": {"a": 7.669, "c": 20.744}, "sites": [["Au", "6c", 0, 0, 0.4275], ["Sn", "3a", 0, 0, 0], ["Sn", "9d", 0.5, 0, 0.5], ["Se", "6c", 0, 0, 0.2448], ["S", "18h", 0.1551, 0.8449, 0.0966]], "relaxed_in": "r²SCAN+rVV10", "starting_structure": "a calculated one from the Alexandria database"}, "ground_state": {"method": "r²SCAN+rVV10", "program": "dft", "energy_above_hull_meV_per_atom": 98, "magnetic_order": "none"}, "notes_on_the_results": {"notes": ["Without the coupling, neither edge is a threefold level that lies clear of the other bands, so no split-off energy is given.", "The remaining notes are on the crystal's structure and ground state.", "In r²SCAN+rVV10, a gap as narrow as this crystal's is often half the real one, or less."]}, "run_times": {"this_property": ["r²SCAN single point, 2 runs (14 atoms): 10 s (3×3×3 k-mesh) and 18 s (5×5×5 k-mesh) on 4 vCPUs (AMD EPYC).", "r²SCAN single point with band energies (14 atoms, 4×4×4 k-mesh, bands at 61 k-points): 12 s on 16 vCPUs (AMD EPYC).", "r²SCAN single point with band energies, 2 runs (14 atoms, 4×4×4 k-mesh): 16 s (bands at 15 k-points) and 18 s (bands at 22 k-points) on 4 vCPUs (AMD EPYC).", "r²SCAN+SOC single point with band energies (14 atoms, 50 k-points, with a search for the band edges over many further k-points): 15 s on 16 vCPUs (AMD EPYC).", "Together these used 11 vCPU-minutes."]}}